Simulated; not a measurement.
{"formula": "Cu2F5", "space_group": "C2/c", "property": "dielectric response", "method": {"name": "r²SCAN finite displacements for the vibrations and the Born charges, by forces and Berry phases, and HSE06 perturbation theory for the electronic permittivity, at 0 K, in its magnetic order", "program": "dft", "known_error": "In our tests of this method on magnetic insulators in which HSE06 gave a value, most of them with a U, the electronic permittivity was typically 5% from the measured one (12 crystals, whose mean errors reached 10%), and the static one typically 7% (15, many measured at room temperature, whose mean errors reached 21%)."}, "notes": ["Perturbation theory here doesn't take r²SCAN with spin, so the electronic permittivity is HSE06's, on the same structure.", "The indices and the reflectance, at normal incidence, hold well below the gap and above the vibrations, and the polarisability is by Clausius and Mossotti's relation. A single permittivity is a mean over directions, and the single index and the reflectance follow from the mean electronic permittivity. The principal indices are listed lowest first, and the birefringence is their spread.", "Tensors have x along a and y in the plane of a and b, and a Born tensor is that of the atom at its site's listed position, with a row for each direction of the field. An element's sites are numbered in the structure's order.", "The listed frequencies are harmonic, at Γ and transverse, with each degenerate set given once. Stability away from Γ wasn't calculated.", "The remaining notes are on the crystal's structure and ground state.", "r²SCAN can choose the wrong magnetic order, or give one to a crystal that really has none."], "caution": "Some of these results are doubtful; see the notes after them.", "values": {"static_permittivity": 12.3, "electronic_permittivity": 6.06, "ionic_permittivity": 6.25, "refractive_index": 2.46, "principal_refractive_indices": [1.792, 1.813, 3.416], "birefringence": 1.624, "reflectance_below_the_gap": 0.178, "electronic_polarisability_Å3_per_formula_unit": 11.6, "static_permittivity_tensor": [[24.6, 0, 2.65], [0, 5.69, 0], [2.65, 0, 6.62]], "electronic_permittivity_tensor": [[11.6, 0, 0.94], [0, 3.21, 0], [0.94, 0, 3.39]], "born_charges_e": [{"site": "Cu", "mean": 2.21, "tensor": [[1.1, -0.65, -0.29], [-0.37, 2.56, -0.25], [-0.17, 0.37, 2.96]]}, {"site": "F1", "mean": 0.8, "tensor": [[3.43, 0, 0.21], [0, -0.55, 0], [0.35, 0, -0.5]]}, {"site": "F2", "mean": -0.98, "tensor": [[-0.62, -0.21, 0.32], [-0.12, -0.96, 0.48], [0.16, 0.79, -1.37]]}, {"site": "F3", "mean": -1.62, "tensor": [[-2.2, -1.1, -0.13], [-0.22, -1.32, 0.9], [-0.17, 0.47, -1.34]]}], "infrared_active_frequencies_cm-1": [152, 176, 185, 193, 202, 227, 246, 253, 271, 298, 312, 354, 363, 364, 434, 452, 511, 560], "permittivity_that_each_adds": [1.1, 0.01, 0.04, 0.0, 1.3, 0.13, 0.03, 0.57, 1.08, 0.0, 0.15, 0.33, 0.18, 0.09, 0.3, 0.3, 0.53, 0.11], "other_optical_frequencies_cm-1": [80, 95, 124, 143, 185, 194, 204, 204, 240, 257, 264, 271, 303, 325, 369, 374, 402, 411, 479, 514, 543], "highest_polar_longitudinal_frequency_cm-1": 633}, "structure": {"cell": {"a": 12.919, "b": 4.704, "c": 5.239, "beta": 103.03}, "sites": [["Cu", "8f", 0.1415, 0.247, 0.2843], ["F", "4e", 0, 0.1116, 0.25], ["F", "8f", 0.1089, 0.4272, 0.9606], ["F", "8f", 0.1974, 0.0714, 0.6209]], "relaxed_in": "r²SCAN", "starting_structure": "a calculated one from the Open Quantum Materials Database"}, "ground_state": {"method": "r²SCAN", "program": "dft", "energy_above_hull_meV_per_atom": 6, "magnetic_order": "antiferromagnetic"}, "notes_on_the_results": {"notes": ["For one entry of the Born tensor of the site F1, r²SCAN gives 3.43 e and HSE06 gives 6.01 e. So large a difference is rare in our runs, and either calculation's Born charges may be far off, as may any figure that rests on them.", "Of the 6.25 that the ions add to the mean permittivity, 1.30 comes from the vibration at 202 cm⁻¹ (kinetic energy 59% F and 41% Cu), 1.10 from that at 152 cm⁻¹ (96% F) and 1.08 from that at 271 cm⁻¹ (91% F). The polar vibrations' mean frequency, weighted by what each adds and taken over inverse squares, is 229 cm⁻¹.", "The lowest optical vibration's kinetic energy is 65% Cu and 35% F, and the highest one's 91% F.", "Where the gap without exact exchange is narrow or closed, as it is here, HSE06's electronic permittivity can be far off.", "Whether it has a gap depends on its magnetic state, since it is a metal in at least one other that was tried.", "The structure's symmetry forbids piezoelectricity.", "A comparison in PBEsol, with a U of 7 eV on Cu, on the crystal relaxed again, gave no result. In PBEsol+U the gap is only 0.10 eV, under our limit of 0.1 eV, below which the response to a field may not be converged. That relaxation, and any run in PBEsol with phonons or Berry phases, count in this record's times, but not in its values.", "The remaining notes are on the crystal's structure and ground state.", "Without a U, the gap in r²SCAN of a compound with moments on an open d shell can be several times too narrow."]}, "run_times": {"this_property": ["r²SCAN finite-difference Γ-point phonons with their ground state (14 atoms, 280 k-points, spin-polarised): 10 min on 16 vCPUs (AMD EPYC).", "r²SCAN single point with Berry-phase polarisation, 22 runs (14 atoms, 448 k-points, spin-polarised): 30 to 87 s each on 16 vCPUs, summing to 20 min.", "HSE06 single point (14 atoms, 60 k-points, spin-polarised): 58 s on 16 vCPUs (AMD EPYC).", "HSE06 DFPT permittivity and Born charges with their ground state (14 atoms, 60 k-points, further k-points of its own for the field's response, spin-polarised): 9.6 min on 32 vCPUs (AMD EPYC).", "PBEsol+U single point, 4 runs (14 atoms, spin-polarised): from 11 s (36 k-points, light settings) to 16 s (60 k-points) on 4 vCPUs (AMD EPYC), summing to 53 s.", "PBEsol+U single point, 2 runs (14 atoms, spin-polarised): 19 s (288 k-points) and 28 s (270 k-points) on 16 vCPUs (AMD EPYC).", "PBEsol+U search for the lowest filling of the orbitals, 2 runs (14 atoms, 16 k-points, spin-polarised, light settings): 10 to 40 s each on 4 vCPUs (AMD EPYC).", "PBEsol+U relaxation (14 atoms, 120 k-points, spin-polarised, 6 steps): 21 s on 16 vCPUs (AMD EPYC).", "PBEsol+U single point with band energies, 3 runs (14 atoms, 270 k-points, spin-polarised): from 18 s (bands at 22 k-points) to 34 s (bands at 218 k-points) on 16 vCPUs (AMD EPYC), summing to 73 s.", "Together these used 14 vCPU-hours."]}}